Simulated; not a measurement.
{"formula": "ZnPdP2O7", "space_group": "Imma", "property": "Bader charges", "method": {"name": "r²SCAN, with Bader's analysis of the density", "program": "our DFT code", "known_error": "In our tests on over 100 crystals, our DFT code's and VASP's mean charges of an element differed by 0.01 e in the median, and by about 0.3 e at most, in perchlorates, where our DFT code's match a calculation with all the electrons."}, "notes": ["Sites are numbered by element in the order of the structure's list, and are given only where an element's atoms differ by 0.05 e or more.", "A Bader charge is not an oxidation state: in a salt it's usually smaller, and in an alloy it also counts how the atoms share the space.", "Our own script averages the atoms' charges, and gives any maximum of the density on a bond between two like atoms of a non-metal or metalloid to those atoms.", "The remaining notes are on the crystal's structure and ground state.", "The gap of an oxide of Zn, Cd, In or tetravalent Sn in r²SCAN is often half the real one."], "values": {"mean_charges_e": {"Zn": 1.51, "Pd": 0.95, "P": 3.87, "O": -1.46}, "charges_of_unlike_sites_e": {"O1": -1.6, "O2": -1.5, "O3": -1.4}, "mean_basin_volumes_Å3": {"Zn": 9.4, "Pd": 15.2, "P": 2.7, "O": 13.0}}, "structure": {"cell": {"a": 5.778, "b": 12.225, "c": 6.86}, "sites": [["Zn", "4a", 0, 0, 0], ["Pd", "4c", 0.25, 0.25, 0.25], ["P", "8h", 0, 0.1334, 0.5807], ["O", "4e", 0, 0.25, 0.688], ["O", "8h", 0, 0.0463, 0.7313], ["O", "16j", 0.2237, 0.1308, 0.4567]], "relaxed_in": "r²SCAN", "starting_structure": "a calculated one from the Materials Project"}, "ground_state": {"method": "r²SCAN", "program": "our DFT code", "energy_above_hull_meV_per_atom": 30, "magnetic_order": "none"}, "notes_on_the_results": {"notes": ["The remaining notes are on the crystal's structure and ground state.", "The crystal's relaxation began in space group Pnma with 44 atoms in the primitive cell, and ended within 0.03 Å of the higher symmetry of space group Imma."]}, "run_times": {"this_property": ["Our DFT code, r²SCAN single point with Bader charges (22 atoms, 147 k-points): 46 s on 4 vCPUs (Intel Xeon)."]}}